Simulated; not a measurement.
{"formula": "BaSrSi2", "space_group": "Pmc2_1", "property": "Bader charges", "method": {"name": "r²SCAN, with Bader's analysis of the density", "program": "our DFT code", "known_error": "In our tests on over 100 crystals, our DFT code's and VASP's mean charges of an element differed by 0.01 e in the median, and by about 0.3 e at most, in perchlorates, where our DFT code's match a calculation with all the electrons."}, "notes": ["Sites are numbered by element in the order of the structure's list, and are given only where an element's atoms differ by 0.05 e or more.", "A Bader charge is not an oxidation state: in a salt it's usually smaller, and in an alloy it also counts how the atoms share the space.", "Our own script averages the atoms' charges, and gives any maximum of the density on a bond between two like atoms of a non-metal or metalloid to those atoms.", "Electrons between the atoms, as in an electride, count as an atom's unless the density has a maximum there."], "caution": "The crystal's structure or ground state is in some doubt; see the notes after the results.", "values": {"mean_charges_e": {"Ba": 1.08, "Sr": 1.3, "Si": -1.19}, "charges_of_unlike_sites_e": {"Si1": -1.22, "Si2": -1.16}, "mean_basin_volumes_Å3": {"Ba": 30.0, "Sr": 22.4, "Si": 33.0}}, "structure": {"cell": {"a": 4.095, "b": 6.306, "c": 9.159}, "sites": [["Ba", "2a", 0, 0.1437, 0], ["Sr", "2b", 0.5, 0.3578, 0.3633], ["Si", "2a", 0, 0.3629, 0.651], ["Si", "2b", 0.5, 0.1548, 0.7059]], "relaxed_in": "r²SCAN", "starting_structure": "a calculated one from the Alexandria database"}, "ground_state": {"method": "r²SCAN", "program": "our DFT code", "energy_above_hull_meV_per_atom": 26, "magnetic_order": "none"}, "notes_on_the_results": {"notes": ["The remaining notes are on the crystal's structure and ground state.", "Another structure of this formula, one from our own calculations in space group Pmmn, lies 25 meV per atom below the crystal."]}, "run_times": {"this_property": ["Our DFT code, r²SCAN single point with Bader charges (8 atoms, 360 k-points): 30 s on 4 vCPUs (AMD EPYC)."]}}